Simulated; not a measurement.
{"formula": "AuSn", "space_group": "Pnma", "property": "phonon-limited electrical resistivity", "method": {"name": "Harmonic phonons and their coupling to the electrons by linear response in PBEsol, with spin–orbit coupling, and then the Boltzmann equation, whose result our own script scales to the converged plasma energy", "program": "dft", "known_error": "In our tests on 16 heavy metals it gave 0.6 to 1.3 times the measured resistivities, and typically 0.85 times."}, "notes": ["The mesh of phonons stands for a supercell 11 Å wide. The electrons' smearing of 0.4 eV, with which the phonons were calculated, can hide a weak charge-density wave. For the sums over the Fermi surface, the phonons and their coupling were interpolated onto a much denser mesh.", "The resistivity that is given without an axis is the inverse of the conductivity's mean over directions, the mean free path is a mean too, and the plasma energy a root mean square.", "In our tests on 19 superconductors, which were without spin–orbit coupling, λ in PBEsol missed the value inferred from experiment by a factor of 1.4 on average.", "It's in PBEsol since we don't run r²SCAN's linear response with spin–orbit coupling."], "caution": "Some of these results are doubtful; see the notes after them.", "values": {"resistivity_300K_microohm_cm": 18, "resistivity_by_axis_300K_microohm_cm": {"a": 19, "b": 19, "c": 16}, "resistivity_rise_300K_percent_per_K": 0.34, "resistivity_77K_microohm_cm": 4.0, "resistivity_of_8nm_wire_along_best_of_three_axes_300K_microohm_cm": 24, "current_weighted_mean_free_path_300K_nm": 6.0, "drude_lifetime_300K_fs": 5.5, "electronic_thermal_conductivity_by_wiedemann_franz_300K_W_per_m_K": 41, "plasma_energy_eV": 7.0, "plasma_energy_by_axis_eV": {"a": 6.8, "b": 7.1, "c": 7.2}, "root_mean_square_fermi_speed_1e6_m_per_s": 0.93, "states_of_both_spins_at_fermi_level_per_eV_per_atom": 0.46, "electron_phonon_coupling_lambda": 0.74, "transport_electron_phonon_coupling": 0.76, "phonon_energy_below_which_half_of_the_transport_coupling_lies_meV": 6.9, "phonon_energy_below_which_half_of_the_resistivity_at_77K_lies_meV": 6.5}, "measured": ["Measured on AuSn (nickel arsenide structure, P63/mmc): resistivity 10 μΩ cm (298 K, approximate).", "Measured on SnAu (P63/mmc): resistivity 8 μΩ cm (298 K).", "Measured on AuSn (P63/mmc): resistivity 11.1 μΩ cm (298 K)."], "structure": {"cell": {"a": 8.609, "b": 3.639, "c": 5.614}, "sites": [["Au", "4c", 0.0908, 0.25, 0.1654], ["Sn", "4c", 0.1516, 0.25, 0.6585]], "relaxed_in": "r²SCAN", "starting_structure": "a calculated one from the Alexandria database"}, "ground_state": {"method": "r²SCAN", "program": "dft", "energy_above_hull_meV_per_atom": 32, "magnetic_order": "none"}, "notes_on_the_results": {"notes": ["The values aren't for the structure given, but for the one to which it relaxes again in PBEsol without spin–orbit coupling, where its volume is 2.8% smaller and its cell's proportions change by 3%.", "The density of states is averaged over much less than 0.1 eV, and a mean over that range differs from it.", "In μΩ cm, the resistivity is 1207 times the transport coupling, λ_tr, over the square of the plasma energy in eV, times 0.99 for how fully 300 K excites the phonons, and times 0.98 for the rest: the current favours the states that scatter least, and the bands change within kT of the Fermi level. The rise with temperature and the value at 77 K are by Ziman's formula, which at 77 K lay 10 to 80% above the full Boltzmann equation in our tests.", "The wire is a square one along c, the best of three directions at right angles, whose walls scatter every electron diffusely. Wires in other directions may differ: in our two tests on cubic metals, they gave up to 7% more in NiAl, and about twice as much in ReO₃.", "The mean free path isn't scaled to the converged plasma energy, and its convergence with the mesh for the Fermi surface wasn't checked. With an eighth of the points on the mesh for the Fermi surface, the resistivity comes out within 1%, and the wire's differs by 1%. The full mesh's density of states is within 3% of the converged one. The phonons' own mesh wasn't refined. At q = (0.5, 0, 0), q = (0.5, 0, 0.5), q = (0.5, 0.5, 0) and q = (0.5, 0.5, 0.5) in the reciprocal axes of the cell that is given, where a distortion would double the primitive cell, the phonons are merely interpolated, so an instability there could be missed.", "The remaining notes are on the crystal's structure and ground state.", "The crystal lies 32 meV per atom above another structure of this formula, a measured one (COD 1510301) in space group P6_3/mmc."]}, "run_times": {"this_property": ["PBEsol single point, 2 runs (8 atoms): 5 s (48 k-points) and 16 s (480 k-points) on 4 vCPUs (AMD EPYC).", "PBEsol relaxation (8 atoms, 210 k-points, 7 steps): 15 s on 4 vCPUs (AMD EPYC).", "PBEsol+SOC DFPT electron–phonon coupling with its ground state, Boltzmann resistivity and Eliashberg equations (8 atoms, 216 k-points, 8-point q-mesh, 4,096-point fine k- and q-mesh): 3.1 h on 60 vCPUs (Intel Xeon).", "Together these used 183 vCPU-hours."]}}